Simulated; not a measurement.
{"formula": "CsRb2WCl8", "space_group": "P-1", "property": "magnetic ground state among collinear orders", "method": {"name": "r²SCAN+U+rVV10 (U = 3 eV on W)", "program": "dft", "known_error": "On oxides and halides with a U in our tests, it told rightly whether a magnet has a net moment or is an antiferromagnet in 158 of 184, missed measured ordered moments by 0.3 μB on average, and gave an order to 10 of 11 that really have none. Its competing phases and elements may have used any of our builds. Put on one zero, their energies agreed within 0.13 meV per atom in nine of ten, but about one magnetic run in fifty ended in another state."}, "notes": ["The moments are spins alone, and a site's is that within a sphere whose radius is about 0.4 of its atom's shortest bond. That holds only a third to three quarters of a 4d or 5d ion's spin.", "The values with spin–orbit coupling rest on a further run, with no atom moved and the spins started along c. All the others leave it out.", "The magnetic orders were compared without spin–orbit coupling, which is strong on W, and can change which is lowest.", "A U can give moments to a compound with one d electron that really has none, as it does the metal SrVO₃, and VO₂, whose ions really pair.", "With a U, an order of the d orbitals can distort a crystal far more than it really does."], "caution": "Some of these results are doubtful; see the notes after them.", "values": {"magnetic_order": "antiferromagnetic", "kind_of_order_is_decided_in_this_method": true, "net_moment_μB_per_formula_unit": 0.0, "site_moments_μB": {"W": [0.64, -0.64]}, "with_spin_orbit": {"sizes_of_spin_moments_μB": {"W": 0.62}}, "without_it_on_the_same_k_points": {"sizes_of_spin_moments_μB": {"W": 0.64}}, "list_of_orders": [{"order": "the ground state's order (spins opposed in all of the W–W pairs at 5.66 Å, none at 6.86 Å and none at 9.81 Å)", "energy_meV_per_magnetic_atom": -1.3}, {"order": "spins opposed in all of the W–W pairs at 5.66 Å, none at 6.86 Å and all at 9.81 Å", "energy_meV_per_magnetic_atom": -1.2}, {"order": "spins opposed in all of the W–W pairs at 5.66 Å, all at 6.86 Å and none at 9.81 Å", "energy_meV_per_magnetic_atom": -1.2}, {"order": "spins opposed in all of the W–W pairs at 5.66 Å, all at 6.86 Å and all at 9.81 Å", "energy_meV_per_magnetic_atom": -1.1}, {"order": "parallel spins", "energy_meV_per_magnetic_atom": 0}]}, "structure": {"cell": {"a": 5.665, "b": 6.857, "c": 9.808, "alpha": 84.46, "beta": 84.9, "gamma": 78.27}, "sites": [["Cs", "1a", 0, 0, 0], ["Rb", "2i", 0.2274, 0.4672, 0.2189], ["W", "1b", 0, 0, 0.5], ["Cl", "2i", 0.1739, 0.2588, 0.5537], ["Cl", "2i", 0.2491, 0.778, 0.6491], ["Cl", "2i", 0.2896, 0.9386, 0.3132], ["Cl", "2i", 0.3069, 0.3567, 0.9101]], "relaxed_in": "r²SCAN+U+rVV10 (U = 3 eV on W)", "starting_structure": "a calculated one from the Alexandria database"}, "ground_state": {"method": "r²SCAN+U+rVV10", "program": "dft", "energy_above_hull_meV_per_atom": 86}, "notes_on_the_results": {"notes": ["By their coarse meshes of k-points, the list's energies can be several meV off.", "The crystal's relaxation began in space group P2/m with 12 atoms in the primitive cell, and didn't keep that symmetry.", "Spins are opposed in all of the W–W pairs at 5.66 Å and in none at 6.86 Å. The spins form alternating (100) layers, 5.5 Å apart.", "This is the lowest state found from 13 collinear starts. The list's distances and energies, per W, are from rougher runs with fewer k-points, on the structure relaxed from parallel spins. With the full k-points, and relaxed only where that promised a gain, this state lies 1.3 meV per W below parallel spins. Relaxing this order promised next to no gain, so its structure is the one to which the parallel start relaxed. The list leaves out further states, from 0.0 up.", "The electrons with a U may settle in several states, and this is the lowest that a search found in this cell. The orbitals with a U have less symmetry than the starting structure, and the atoms were free to follow.", "The gap in r²SCAN+U+rVV10 may be too narrow, but a U on Mo or W can also open a gap in a crystal that is really a metal."]}}